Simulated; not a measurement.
{"formula": "NaThON", "space_group": "R-3m", "property": "effective masses", "method": {"name": "r²SCAN without spin–orbit coupling or phonons, as the bare bands' conductivity masses, averaged over each edge's carriers at 300 K", "program": "The DFT code and BoltzTraP2 26.3.1", "known_error": "We have no test on the bands of thorium, whose masses depend strongly on the functional."}, "notes": ["A carrier's mass is the harmonic mean over directions.", "The distance to the next band is the least at one k-point, among the states within 0.1 eV of the edge.", "Values are capped at 50 mₑ. A heavier mass is only rough, and the interpolation's noise can make it far too light.", "In reality an actinide's 5f bands are much changed by spin–orbit coupling and by correlation, which are left out, so the figures for any edge that is made of them are only a rough guide.", "Coordinates of k are in the reciprocal axes of the conventional cell.", "The remaining notes are on the crystal's structure and ground state.", "The gap in r²SCAN is typically 20 to 30% too narrow, by our tests."], "values": {"electron_mass_mₑ": 0.53, "electron_masses_by_direction_mₑ": {"in the ab plane": 0.5, "along c": 0.61}, "electron_density_of_states_mass_mₑ": 0.51, "effective_density_of_conduction_states_at_300_K_per_cm3": 9.2e+18, "conduction_bottom_at": "Γ", "distance_to_the_next_conduction_band_eV": 1.21, "hole_mass_mₑ": 1.2, "hole_masses_by_direction_mₑ": {"in the ab plane": 0.8, "along c": "over 50"}, "hole_density_of_states_mass_mₑ": 3.8, "effective_density_of_valence_states_at_300_K_per_cm3": 1.9e+20, "valence_top_at": "near k = (0.33, 0.33, 0)", "distance_to_the_next_valence_band_eV": 1.32}, "structure": {"cell": {"a": 3.926, "c": 27.671}, "sites": [["Na", "6c", 0, 0, 0.1958], ["Th", "6c", 0, 0, 0.3869], ["O", "6c", 0, 0, 0.1099], ["N", "6c", 0, 0, 0.3006]], "relaxed_in": "r²SCAN", "starting_structure": "a calculated one from the Alexandria database"}, "ground_state": {"method": "r²SCAN", "program": "dft", "energy_above_hull_meV_per_atom": 81, "magnetic_order": "none"}, "notes_on_the_results": {"notes": ["Holes, whose edge lies at a point near k = (0.33, 0.33, 0): 0.80 mₑ in the ab plane and 5400 along c, with a harmonic mean of 1.20. Their density-of-states mass, with all bands and valleys, is 3.81 mₑ. At the edge's own wavevector, the next band lies 1.64 eV lower. Among the states within 0.1 eV of the edge, that vertical distance falls to about 1.32 eV."]}, "run_times": {"this_property": ["r²SCAN single point with band energies, 3 runs (8 atoms, 100 k-points): from 6 s (bands at 1 k-point) to 18 s (bands at 164 k-points) on 4 vCPUs (Intel Xeon), summing to 34 s.", "r²SCAN single point with band energies, 3 runs (8 atoms, 100 k-points): from 4 s (bands at 244 k-points) to 10 s (bands at 320 k-points) on 16 vCPUs, summing to 20 s.", "BoltzTraP2, band interpolation and Boltzmann transport (8 atoms, 2 bands, 428 irreducible k-points): 5 s on 4 vCPUs (AMD EPYC).", "Together these used 7.9 vCPU-minutes."]}}